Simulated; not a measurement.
{"material": "amorphous SiO₂/largely crystalline HfO₂ with an oxide layer of Ba, at 3.6×10¹⁴ cations/cm²", "family": "thinner and thicker dipole layers between amorphous silica and largely crystalline hafnia", "design": {"dopant": "Ba", "codopant": null, "share": 50, "cations": 4}, "added_cations_1e14_per_cm2": {"Ba": 3.63}, "method": "Learned potentials made this structure. NEP89 quenched the two films, and PET-MAD relaxed them, and then, with every mass set to 25 u, melted the middle of the stack at 5000 K, held it at 3200 K for 4.5 ps, cooled it to 1400 K in 9 ps and then to 100 K, and relaxed it. r²SCAN at 500 eV (PAW, Γ point, dipole correction) then relaxed it for up to 12 steps, towards 0.12 eV/Å. Atoms tagged 0 stayed where the potentials put them, and those tagged 2 moved as one body. The undoped stacks' and crystalline oxides' values were calculated beforehand in the DFT code, with the same PAW files. A threshold shift is the vacuum step of a blank, which is the same stack with a layer of HfO₂, less this stack's. The blank's layer has as many cations as this one. What HSE06 adds to the blank is taken from a blank with eight. No cell was tested for whether bonds still join the silica to the hafnia.", "check_against_measurements": "At this dose the method failed its check. With La, Al and Y, mean shifts from the blank were 0.165 V off, where predicting no shift gives 0.166, though the three came out in the measured order. From the stack with no layer, which wasn't the check's zero, they were 0.05 V off. The measured values were interpolated or scaled from other doses, and the other elements and quantities are unchecked at this one. No measured shift was compared for Ba.", "limits": "There is no silicon channel, gate metal or fixed charge, and the layer was put at the interface by hand. The potentials have no explicit long-range electrostatics. PET-MAD's energies favour large dipoles more than r²SCAN's do, so it probably exaggerates differences between layers. The slab's free faces can set its gap. The melt's height is fixed by an assumed volume for each oxide, which the added thickness mostly repeats.", "note": "This is one small glass. Its step scatters from glass to glass by 0.6 to 1.2 V, depending on the layer, so only the mean of many is a prediction. A state's shares are as the DFT code divides it among the atoms, and another division would give other shares.", "zero_of_the_shifts": "The blank only adds HfO₂ to HfO₂, which should shift nothing, yet its vacuum step lies 0.21 ± 0.05 V from that of the stack with no layer, for an unknown cause. So the zero of these shifts is unsure by about that much, and those from the blank were mostly more negative than the measured ones.", "threshold_shift_of_all_cells_V": {"mean": -0.871, "standard_error": 0.087, "cells": 127, "mean_from_the_stack_with_no_layer": -0.658}, "r2SCAN": {"vacuum_step_hafnia_less_silica_eV": 0.501, "slab_gap_eV": 3.502, "highest_filled_state_shares": {"Si": 0.0, "O": 0.96, "Hf": 0.04, "Ba": 0.0}, "lowest_empty_state_shares": {"Si": 0.25, "O": 0.7, "Hf": 0.01, "Ba": 0.04}, "threshold_shift_V": -1.653, "largest_force_left_eV_per_angstrom": 0.097, "dopants": {"Ba": {"effective_coordination_number": 5.34, "oxygen_bond_angstrom": 2.707, "share_of_its_oxygens_on_Si": 0.29, "share_of_its_oxygens_on_Hf": 0.86}}, "Si_O_Si_bridges": 45, "oxygens_on_one_Si": 6, "O_O_bonds": 0}, "structure_from_the_learned_potentials": {"cell_angstrom": [10.5, 10.5, 28.0], "elements": "Si O O O O Si O Si O O O O O O O O Si O O O O Si Si O Si Si Si Si O O O O O O O O O Si O O O Si Si O O O Si O Si Si Si Si O O Si O O O O O O O Si Si O O Si Si O Si O O Hf O O O Hf O O Hf O Hf Hf Hf O O O Hf Hf Hf O O O O O O O O O O O Hf O Hf Hf O O O Hf Hf O Hf O Hf O O O O O Hf Hf O O O O O Hf O O O O Hf Hf O Hf O O O O O O O Hf Hf O Ba O Ba Ba O Ba O", "tags": "11111001100110100000000001110111011111111100100110011011011010110000000121211111112121121212121212212222112111111121222221222111221221112222122211111111", "positions_angstrom": [[1.102, 8.82, 12.764], [5.481, 3.414, 10.608], [7.453, 9.825, 12.372], [1.352, 7.465, 11.856], [4.126, 10.282, 10.418], [8.188, 0.898, 6.726], [1.486, 5.811, 5.078], [2.805, 0.373, 11.124], [8.213, 7.43, 12.287], [5.612, 6.841, 7.074], [10.018, 4.666, 8.337], [8.079, 3.365, 9.688], [2.856, 5.615, 14.478], [2.063, 1.444, 7.697], [8.804, 9.027, 10.202], [3.98, 1.221, 5.749], [5.26, 0.381, 6.32], [0.76, 6.857, 7.393], [5.217, 0.581, 7.92], [10.128, 4.132, 5.83], [8.543, 2.496, 7.053], [6.962, 6.324, 7.872], [1.515, 7.2, 5.987], [6.756, 0.891, 5.914], [4.861, 9.972, 9.028], [2.013, 6.099, 11.239], [9.238, 2.317, 10.248], [7.467, 0.996, 12.414], [9.312, 0.175, 5.752], [3.354, 1.836, 11.63], [7.277, 5.055, 11.55], [3.574, 6.185, 11.841], [3.102, 7.544, 6.2], [10.132, 9.381, 12.332], [5.893, 1.532, 12.349], [2.322, 9.919, 12.364], [6.273, 9.417, 9.634], [0.279, 4.001, 12.462], [1.639, 0.265, 10.022], [10.171, 1.584, 9.118], [6.453, 5.433, 9.141], [4.783, 2.651, 11.877], [1.259, 4.335, 5.791], [4.125, 8.691, 8.335], [1.653, 5.904, 9.649], [7.865, 5.227, 7.007], [2.407, 1.551, 6.067], [7.893, 5.466, 14.049], [8.276, 5.81, 12.562], [0.943, 5.465, 8.214], [9.067, 4.085, 7.086], [7.738, 9.16, 9.004], [8.189, 1.419, 13.744], [0.387, 9.993, 7.616], [8.698, 8.901, 11.797], [0.534, 3.436, 13.913], [1.448, 0.438, 5.371], [8.282, 1.278, 11.046], [4.314, 3.768, 13.003], [7.754, 7.709, 8.305], [10.236, 2.98, 11.318], [8.077, 10.421, 8.072], [6.829, 4.283, 10.214], [3.94, 5.396, 13.269], [0.643, 8.482, 5.434], [5.111, 9.277, 5.995], [0.287, 9.986, 5.993], [4.492, 8.036, 6.878], [2.027, 2.975, 5.333], [0.948, 0.635, 8.618], [1.867, 4.512, 7.294], [4.739, 4.782, 16.371], [8.432, 9.69, 21.384], [6.829, 0.677, 17.582], [4.551, 9.683, 22.87], [6.168, 5.335, 18.768], [9.124, 1.21, 18.326], [4.081, 0.715, 17.521], [6.709, 8.449, 18.214], [6.354, 4.665, 15.214], [7.642, 5.178, 16.566], [2.251, 0.793, 18.476], [0.597, 0.929, 22.481], [3.277, 6.111, 16.509], [7.317, 0.941, 21.101], [0.936, 6.102, 19.376], [1.649, 0.345, 16.599], [5.849, 0.936, 22.495], [8.79, 8.182, 18.435], [3.189, 6.174, 21.39], [2.88, 9.533, 19.29], [1.742, 9.676, 22.908], [8.148, 2.735, 19.32], [4.552, 6.178, 22.872], [8.515, 6.37, 19.255], [1.744, 6.174, 22.909], [0.311, 9.14, 18.355], [6.997, 6.19, 22.922], [1.747, 2.675, 22.908], [1.767, 7.54, 16.83], [4.602, 4.434, 20.907], [0.6, 7.927, 22.486], [4.598, 0.931, 20.909], [0.599, 4.427, 22.484], [7.558, 1.27, 15.69], [9.307, 0.129, 16.457], [4.554, 2.686, 22.864], [6.206, 2.718, 15.259], [8.154, 4.569, 18.359], [1.733, 7.779, 18.866], [1.652, 4.671, 11.898], [0.377, 9.296, 16.251], [9.376, 7.878, 16.576], [1.166, 4.164, 18.872], [9.844, 0.941, 20.897], [2.846, 2.674, 19.216], [9.849, 7.935, 20.902], [4.602, 7.926, 20.912], [9.802, 9.69, 22.855], [5.848, 4.436, 22.497], [8.435, 6.19, 21.39], [2.106, 4.579, 17.134], [7.32, 7.938, 21.104], [6.997, 2.688, 22.917], [6.994, 9.688, 22.914], [8.551, 9.958, 19.294], [5.387, 7.051, 18.9], [6.055, 10.066, 15.284], [2.071, 0.926, 21.093], [9.803, 6.184, 22.863], [0.487, 1.984, 18.529], [8.433, 2.691, 21.386], [3.188, 9.677, 21.391], [1.064, 8.676, 14.35], [5.482, 9.806, 17.131], [10.038, 4.503, 17.843], [9.846, 4.438, 20.901], [2.075, 7.925, 21.1], [7.319, 4.443, 21.106], [2.071, 4.426, 21.095], [3.441, 6.473, 19.012], [9.805, 2.686, 22.857], [5.85, 7.934, 22.499], [3.187, 2.678, 21.386], [5.311, 6.033, 13.839], [5.378, 2.752, 18.57], [4.605, 7.701, 17.028], [2.588, 2.651, 15.273], [10.153, 5.567, 15.539], [9.805, 5.332, 12.383], [5.348, 8.599, 13.343], [8.456, 2.57, 16.871]]}, "structure_after_r2SCAN": {"cell_angstrom": [10.5, 10.5, 28.0], "elements": "Si O O O O Si O Si O O O O O O O O Si O O O O Si Si O Si Si Si Si O O O O O O O O O Si O O O Si Si O O O Si O Si Si Si Si O O Si O O O O O O O Si Si O O Si Si O Si O O Hf O O O Hf O O Hf O Hf Hf Hf O O O Hf Hf Hf O O O O O O O O O O O Hf O Hf Hf O O O Hf Hf O Hf O Hf O O O O O Hf Hf O O O O O Hf O O O O Hf Hf O Hf O O O O O O O Hf Hf O Ba O Ba Ba O Ba O", "tags": "11111001100110100000000001110111011111111100100110011011011010110000000121211111112121121212121212212222112111111121222221222111221221112222122211111111", "positions_angstrom": [[1.134, 8.725, 12.704], [5.477, 3.328, 10.519], [7.471, 9.76, 12.306], [1.435, 7.398, 11.791], [4.11, 10.259, 10.4], [8.188, 0.898, 6.726], [1.486, 5.811, 5.078], [2.796, 0.342, 11.115], [8.168, 7.35, 12.104], [5.612, 6.841, 7.074], [10.018, 4.666, 8.337], [8.076, 3.35, 9.606], [2.957, 5.578, 14.383], [2.063, 1.444, 7.697], [8.851, 9.037, 10.152], [3.98, 1.221, 5.749], [5.26, 0.381, 6.32], [0.76, 6.857, 7.393], [5.217, 0.581, 7.92], [10.128, 4.132, 5.83], [8.543, 2.496, 7.053], [6.962, 6.324, 7.872], [1.515, 7.2, 5.987], [6.756, 0.891, 5.914], [4.861, 9.972, 9.028], [2.077, 6.018, 11.197], [9.207, 2.282, 10.183], [7.483, 0.928, 12.324], [9.312, 0.175, 5.752], [3.36, 1.792, 11.617], [7.256, 4.918, 11.55], [3.641, 6.073, 11.75], [3.102, 7.544, 6.2], [10.143, 9.248, 12.309], [5.907, 1.456, 12.282], [2.309, 9.872, 12.325], [6.276, 9.414, 9.618], [0.265, 3.973, 12.351], [1.628, 0.254, 10.013], [10.166, 1.581, 9.051], [6.46, 5.426, 9.135], [4.811, 2.586, 11.824], [1.259, 4.335, 5.791], [4.125, 8.691, 8.335], [1.691, 5.881, 9.608], [7.865, 5.227, 7.007], [2.407, 1.551, 6.067], [8.033, 5.466, 13.976], [8.301, 5.755, 12.456], [0.943, 5.465, 8.214], [9.067, 4.085, 7.086], [7.745, 9.161, 9.002], [8.286, 1.378, 13.591], [0.387, 9.993, 7.616], [8.705, 8.832, 11.738], [0.479, 3.44, 13.817], [1.448, 0.438, 5.371], [8.232, 1.222, 10.916], [4.376, 3.704, 12.942], [7.754, 7.709, 8.305], [10.218, 2.906, 11.254], [8.077, 10.421, 8.072], [6.813, 4.229, 10.173], [4.038, 5.333, 13.198], [0.643, 8.482, 5.434], [5.111, 9.277, 5.995], [0.287, 9.986, 5.993], [4.492, 8.036, 6.878], [2.027, 2.975, 5.333], [0.948, 0.635, 8.618], [1.867, 4.512, 7.294], [4.872, 4.751, 16.267], [8.548, 9.591, 21.227], [6.95, 0.653, 17.437], [4.668, 9.584, 22.714], [6.304, 5.349, 18.668], [9.258, 1.132, 18.195], [4.191, 0.688, 17.362], [6.823, 8.395, 18.043], [6.484, 4.642, 15.121], [7.774, 5.1, 16.478], [2.398, 0.709, 18.352], [0.714, 0.829, 22.324], [3.396, 6.067, 16.456], [7.433, 0.842, 20.944], [1.11, 5.997, 19.27], [1.762, 0.242, 16.476], [5.965, 0.837, 22.338], [8.879, 8.104, 18.297], [3.306, 6.075, 21.233], [3.016, 9.433, 19.127], [1.859, 9.577, 22.752], [8.26, 2.635, 19.165], [4.668, 6.078, 22.715], [8.681, 6.29, 19.112], [1.86, 6.074, 22.752], [0.397, 9.04, 18.233], [7.113, 6.09, 22.766], [1.863, 2.576, 22.751], [1.844, 7.454, 16.704], [4.718, 4.334, 20.75], [0.716, 7.827, 22.329], [4.714, 0.832, 20.752], [0.715, 4.327, 22.328], [7.714, 1.235, 15.571], [9.43, 0.063, 16.303], [4.671, 2.586, 22.707], [6.39, 2.709, 15.13], [8.299, 4.493, 18.257], [1.824, 7.704, 18.747], [1.674, 4.583, 11.803], [0.476, 9.211, 16.151], [9.453, 7.816, 16.44], [1.294, 4.073, 18.75], [9.961, 0.841, 20.74], [2.976, 2.594, 19.068], [9.965, 7.836, 20.745], [4.718, 7.826, 20.755], [9.918, 9.59, 22.698], [5.964, 4.337, 22.34], [8.551, 6.09, 21.233], [2.22, 4.492, 17.002], [7.436, 7.838, 20.948], [7.114, 2.588, 22.76], [7.11, 9.588, 22.757], [8.653, 9.878, 19.14], [5.499, 7.043, 18.753], [6.173, 10.049, 15.146], [2.187, 0.827, 20.936], [9.919, 6.085, 22.706], [0.628, 1.892, 18.37], [8.549, 2.591, 21.229], [3.304, 9.578, 21.235], [1.14, 8.546, 14.274], [5.604, 9.788, 16.987], [10.171, 4.424, 17.733], [9.962, 4.339, 20.744], [2.191, 7.826, 20.943], [7.436, 4.344, 20.949], [2.187, 4.326, 20.938], [3.569, 6.415, 18.728], [9.921, 2.587, 22.7], [5.967, 7.834, 22.342], [3.304, 2.578, 21.23], [5.425, 5.975, 13.71], [5.464, 2.77, 18.371], [4.726, 7.701, 16.816], [2.482, 2.57, 15.201], [10.292, 5.539, 15.47], [9.821, 5.31, 12.151], [5.367, 8.533, 13.364], [8.643, 2.503, 16.726]]}, "run_times": ["melt and quench of 2 cells with the learned potential PET-MAD, 64 runs (152 atoms): 2,449 to 5,325 s each on 4 vCPUs (AMD EPYC, Intel Xeon).", "r²SCAN relaxation, 127 runs (152 atoms): 85 to 1,193 s each on 16 vCPUs (AMD EPYC, Intel Xeon).", "HSE06 single point, 4 runs (152 atoms): 328 to 542 s each on 16 vCPUs (AMD EPYC)."]}